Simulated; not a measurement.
{"formula": "C14H9BrN4O", "space_group": "C2/m", "property": "refractive index and optical absorption", "method": {"name": "r²SCAN+rVV10 by independent particles, moved to HSE06's gap, without excitons, local fields, phonons or spin–orbit coupling", "program": "dft", "known_error": "In our tests on three crystals of molecules or rare-gas atoms the refractive index was 6 to 9% too high, partly because their relaxed cells are denser than the measured ones."}, "notes": ["Local fields, which are strong in a molecule or a molecular ion, would lower the index most along its bonds, and can halve the birefringence, though they hardly changed a carbonate's.", "The onsets rest on HSE06's gap, which is too narrow in such crystals, and leave out excitons, which lower a real edge and so take back much of that error, or reverse it. In our two tests, that gap lay 0.3 and 0.4 eV above the measured edge of absorption.", "The remaining notes are on the crystal's structure and ground state.", "In a crystal of molecules, the gap in r²SCAN+rVV10 was typically 35 to 45% narrower than by G₀W₀ in our tests."], "values": {"refractive_index_at_long_wavelengths": 1.89, "electronic_permittivity": 3.57, "refractive_index_at_589_nm": 1.98, "refractive_index_at_589_nm_by_polarisation": {"along b": 1.56, "at 11° from a": 1.98, "at 10° from c": 2.31}, "birefringence_at_long_wavelengths": 0.633, "birefringence_at_589_nm": 0.751, "abbe_number": 13, "onset_of_direct_absorption_at_1_per_μm_eV": 3.79, "onset_above_band_gap_eV": 0.14, "onset_of_direct_absorption_at_10_per_μm_eV": 3.83, "direct_absorption_at_589_nm_per_μm": 0, "efficiency_of_an_ideal_solar_cell_0.5_μm_thick_by_direct_absorption_percent": 0.4}, "structure": {"cell": {"a": 15.066, "b": 6.282, "c": 13.146, "beta": 89.42}, "sites": [["C", "4i", 0.0006, 0, 0.1763], ["C", "4i", 0.0123, 0, 0.7184], ["C", "4i", 0.0722, 0, 0.8872], ["C", "4i", 0.0979, 0, 0.6781], ["C", "4i", 0.1591, 0, 0.8473], ["C", "4i", 0.1711, 0, 0.7418], ["C", "4i", 0.2338, 0, 0.9176], ["C", "4i", 0.2415, 0, 0.3259], ["C", "4i", 0.3037, 0, 0.1703], ["C", "4i", 0.3253, 0, 0.3681], ["C", "4i", 0.3287, 0, 0.9002], ["C", "4i", 0.364, 0, 0.9968], ["C", "4i", 0.3897, 0, 0.8142], ["C", "4i", 0.3982, 0, 0.3021], ["H", "4i", 0.0443, 0, 0.3316], ["H", "4i", 0.0677, 0, 0.1453], ["H", "4i", 0.0637, 0, 0.9691], ["H", "4i", 0.1084, 0, 0.5963], ["H", "4i", 0.1825, 0, 0.3739], ["H", "4i", 0.2377, 0, 0.7103], ["H", "4i", 0.4315, 0, 0.0227], ["H", "4i", 0.4599, 0, 0.8381], ["H", "4i", 0.4659, 0, 0.3297], ["O", "4i", 0.3727, 0, 0.7236], ["N", "4i", 0.2161, 0, 0.0169], ["N", "4i", 0.2297, 0, 0.2253], ["N", "4i", 0.2958, 0, 0.0635], ["N", "4i", 0.3871, 0, 0.2023], ["Br", "4i", 0.3418, 0, 0.5096]], "relaxed_in": "r²SCAN+rVV10", "starting_structure": "a measured one from the Crystallography Open Database"}, "ground_state": {"method": "r²SCAN+rVV10", "program": "dft", "energy_above_hull_meV_per_atom": 325, "magnetic_order": "none"}, "notes_on_the_results": {"notes": ["Every transition is moved up by 0.71 eV, which makes the least direct gap 3.64 eV, as in HSE06. That is also its band gap.", "The transition across r²SCAN+rVV10's least direct gap, at Γ, is forbidden or nearly so: its Kane energy 2|p|²/m is under 0.01 eV. The first transition at that point whose mean Kane energy is 1 eV or more lies 0.19 eV higher.", "The polarisations' onsets lie close together: their spread, from where one reaches 1 per μm to where all do, is 0.06 eV.", "Up to 11 eV, the mean ε₂, smoothed by 0.1 eV, has peaks of 5.7 at 4.1 eV, 2.2 at 5.4 eV, 2.5 at 6.8 eV and 2.3 at 8.5 eV."]}, "run_times": {"this_property": ["HSE06 single point with band energies (58 atoms, 24 k-points, bands at 3 k-points): 39 s on 32 vCPUs (Intel Xeon).", "r²SCAN+rVV10 single point with independent-particle optics (58 atoms, 30 k-points, 244 bands, k·p interpolation between the k-points): 38 s on 16 vCPUs (AMD EPYC).", "r²SCAN+rVV10 single point with independent-particle optics (58 atoms, 30 k-points, 1 k-point for the optics, 83 empty bands): 27 s on 16 vCPUs (AMD EPYC).", "Together these used 38 vCPU-minutes."]}}